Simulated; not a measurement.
{"material": "amorphous Zn₈₀Al₁₁In₉ oxide", "family": "amorphous oxide semiconductors", "design": {"base": "Zn", "second": "In", "second_percent": 9, "third": "Al", "third_percent": 11, "fourth": null, "fourth_percent": 0}, "nominal_atomic_percent": {"Al": 5.24, "In": 4.29, "O": 52.38, "Zn": 38.1}, "method": "One cell of this glass, which learned potentials quenched from the melt and DFT then relaxed. One cell's values scatter about the glass's. Springs kept the hot anions from pairing. So fast a quench leaves more disorder than a real glass has, and the composition may really crystallise or unmix. VASP then calculated the cells in r²SCAN+rVV10 at one k-point, without spin. A cell counts as relaxed if no force is over 0.15 eV/Å. A learned potential proposes how the ions follow a strain or a field, and directions in which it slides are pinned. That can leave one cell's modulus a fifth too high. The moduli are Voigt's averages, an upper bound. Neighbours are counted within 1.32 times the cation's usual distance to its three nearest anions, and their means are over the cations. The mean bond length averages each kind of bond's median. The formation energy is from the elements' crystals and molecules, whose runs had their own cutoff and k-meshes, with no correction. The electrons' responses are plain r²SCAN's. ε∞ is from our DFT code, by perturbation theory on a 3×3×3 mesh, with the cells as VASP had relaxed them. The ions' part of κ is VASP's, with Born charges from a finite field at one k-point. The spectrum is VASP's, of independent electrons on a 3×3×3 mesh, with the empty bands raised by HSE06's shift. Tauc's line is fitted where α is 30,000 to 200,000 per cm, and no gap is given where it ends well below the cells' lowest transitions. The index is at 633 nm, from our DFT code's ε∞, with that spectrum's dispersion.", "check_against_measurements": {"summary": "Against measurements on dense films and bulk glasses of oxides and oxynitrides, this method's mean error, and its root-mean-square error in a change, were: density 1% low and 5% (45 cases); Young's modulus 18% low and 21% (29 cases); index 1% high and 3% (34 cases); dielectric constant κ 3% low and 37% (76 cases); Tauc gap 13% low and 23% (31 cases, and 1 with no value). Over amorphous materials of all sorts, they were 1% high and 2% for 50 bond lengths, and 1% high and 13% for 53 coordination numbers. No formation energy or thermal conductivity was compared. Those cases had ε∞ from VASP's finite field at one k-point, so the index and κ with our DFT code's ε∞ haven't been compared with measurements.", "properties": {"density": {"bar": "met", "least_change_taken_as_resolved": "12%"}, "Young's modulus": {"bar": "missed, with an error in a change of 21% (23% among films), against a bar of 11% and 64% for predicting no change", "least_change_taken_as_resolved": "26%"}, "refractive index": {"bar": "missed, with an error in a change of 4.1% among films, against a bar of 3.5% and 19% for predicting no change", "least_change_taken_as_resolved": "7%"}, "dielectric constant κ": {"bar": "missed, with an error in a change of 37% (45% among films), against a bar of 15% and 90% for predicting no change", "least_change_taken_as_resolved": "57%"}, "mean bond length": {"bar": "missed, with an error in a change of 2.7% among films, against a bar of 2% and 22% for predicting no change", "least_change_taken_as_resolved": "4%"}, "mean coordination number": {"bar": "missed, with an error in a change of 13% (15% among films), against a bar of 10% and 69% for predicting no change", "least_change_taken_as_resolved": "17%"}}}, "atoms_in_the_cell": {"Al": 5, "In": 3, "O": 50, "Zn": 38}, "density_g_per_cm3": 5.163, "youngs_modulus_gpa": 88.215, "mean_coordination": 4.196, "mean_bond_length_angstrom": 1.976, "formation_energy_ev_per_atom": -1.751, "static_dielectric_constant": 11.794, "refractive_index": 2.024, "bulk_modulus_gpa": 100.142, "shear_modulus_gpa": 32.595, "electronic_dielectric_constant": 3.886, "hse06_gap_between_levels_at_gamma_ev": 2.731, "failures": [], "structure_from_the_learned_potential": {"cubic_cell_side_angstrom": 10.696, "positions_angstrom": {"Al": [[9.334, 0.373, 9.048], [6.389, 4.004, 10.075], [10.315, 2.811, 0.145], [1.021, 7.474, 5.422], [0.639, 8.45, 8.434]], "In": [[2.809, 3.806, 9.722], [3.202, 9.112, 0.082], [10.313, 1.777, 3.318]], "O": [[10.609, 6.146, 5.477], [1.771, 5.599, 10.283], [7.95, 10.21, 8.322], [9.519, 9.07, 1.934], [6.911, 5.515, 9.407], [4.687, 4.316, 10.535], [6.317, 0.592, 0.495], [9.381, 1.291, 10.567], [8.467, 1.024, 2.802], [10.467, 9.744, 9.282], [9.544, 1.628, 7.795], [1.712, 5.636, 2.948], [0.75, 8.664, 6.7], [3.998, 1.935, 1.183], [9.621, 6.257, 1.234], [4.53, 1.97, 6.121], [5.355, 1.182, 3.765], [4.077, 7.153, 0.433], [10.405, 3.261, 4.86], [10.326, 0.467, 5.11], [7.054, 3.534, 0.988], [7.953, 4.831, 3.688], [7.727, 7.319, 7.051], [4.008, 9.549, 2.058], [7.336, 8.225, 10.257], [0.561, 8.421, 3.986], [3.565, 1.977, 8.938], [2.859, 9.899, 4.794], [8.349, 4.571, 6.985], [2.684, 6.764, 5.525], [10.179, 7.079, 8.643], [7.453, 2.091, 5.737], [4.761, 4.397, 3.33], [4.69, 9.908, 9.444], [4.602, 6.809, 8.038], [1.854, 10.658, 10.635], [9.665, 4.05, 9.82], [10.119, 3.274, 1.833], [1.303, 2.54, 10.459], [2.562, 4.319, 7.661], [5.126, 9.333, 6.273], [1.613, 1.18, 7.119], [5.461, 4.576, 6.282], [6.609, 6.879, 1.808], [1.035, 0.51, 2.44], [1.577, 8.287, 1.379], [4.886, 7.087, 3.923], [6.685, 2.713, 8.9], [2.325, 8.318, 8.924], [7.929, 9.883, 5.009]], "Zn": [[3.779, 5.516, 6.759], [2.302, 6.41, 1.264], [5.104, 3.09, 4.654], [6.094, 2.783, 7.077], [7.183, 0.876, 4.166], [3.048, 2.561, 7.095], [9.527, 9.667, 3.832], [5.056, 7.957, 2.18], [4.974, 3.551, 1.632], [4.358, 8.739, 7.97], [0.189, 9.903, 0.775], [6.941, 8.723, 6.111], [2.181, 1.447, 1.217], [4.434, 0.259, 5.261], [6.57, 5.732, 7.48], [6.612, 9.939, 9.821], [3.405, 5.76, 3.853], [9.415, 6.161, 6.937], [1.84, 0.946, 9.035], [8.53, 0.512, 6.407], [0.101, 2.135, 6.376], [7.81, 1.656, 1.111], [0.044, 7.416, 2.361], [8.616, 4.615, 1.878], [3.155, 6.562, 9.284], [6.345, 5.777, 3.486], [8.242, 7.782, 1.243], [0.408, 4.877, 4.122], [2.07, 9.549, 3.003], [8.429, 8.137, 8.699], [10.416, 5.791, 10.149], [5.033, 0.484, 2.023], [1.278, 10.356, 5.85], [8.606, 3.321, 8.406], [4.924, 1.305, 10.015], [8.354, 3.797, 5.214], [5.967, 6.747, 10.526], [3.938, 8.249, 5.147]]}}, "structure_relaxed_by_dft": {"cubic_cell_side_angstrom": 10.658, "positions_angstrom": {"Al": [[9.31, 0.348, 9.038], [6.379, 4.002, 10.044], [10.288, 2.788, 0.181], [0.99, 7.431, 5.396], [0.639, 8.394, 8.407]], "In": [[2.818, 3.792, 9.712], [3.194, 9.091, 0.083], [10.267, 1.746, 3.335]], "O": [[10.56, 6.091, 5.427], [1.776, 5.58, 10.232], [7.932, 10.158, 8.277], [9.484, 9.05, 1.917], [6.925, 5.498, 9.37], [4.686, 4.357, 10.489], [6.311, 0.589, 0.482], [9.385, 1.245, 10.569], [8.422, 1.016, 2.81], [10.427, 9.671, 9.266], [9.525, 1.607, 7.805], [1.713, 5.6, 2.91], [0.719, 8.614, 6.675], [3.99, 1.975, 1.134], [9.599, 6.225, 1.237], [4.495, 1.989, 6.093], [5.322, 1.224, 3.731], [4.075, 7.144, 0.414], [10.381, 3.233, 4.849], [10.249, 0.438, 5.115], [7.025, 3.528, 0.994], [7.938, 4.812, 3.695], [7.704, 7.266, 6.998], [4.005, 9.535, 2.049], [7.316, 8.188, 10.212], [0.548, 8.379, 3.965], [3.561, 1.993, 8.886], [2.828, 9.874, 4.773], [8.317, 4.518, 6.974], [2.657, 6.744, 5.499], [10.151, 7.019, 8.606], [7.425, 2.044, 5.748], [4.742, 4.417, 3.318], [4.667, 9.903, 9.408], [4.616, 6.803, 7.972], [1.851, 10.63, 10.597], [9.593, 4.017, 9.838], [10.098, 3.26, 1.866], [1.3, 2.536, 10.412], [2.549, 4.353, 7.658], [5.085, 9.34, 6.25], [1.613, 1.175, 7.088], [5.445, 4.559, 6.23], [6.6, 6.853, 1.813], [1.04, 0.519, 2.447], [1.588, 8.257, 1.37], [4.883, 7.096, 3.933], [6.628, 2.677, 8.896], [2.338, 8.297, 8.867], [7.865, 9.805, 4.975]], "Zn": [[3.767, 5.511, 6.702], [2.325, 6.388, 1.247], [5.094, 3.107, 4.634], [6.063, 2.757, 7.06], [7.129, 0.84, 4.168], [3.015, 2.592, 7.058], [9.467, 9.606, 3.819], [5.062, 7.951, 2.177], [4.968, 3.567, 1.636], [4.3, 8.741, 7.931], [0.171, 9.91, 0.766], [6.866, 8.651, 6.078], [2.189, 1.45, 1.226], [4.39, 0.291, 5.22], [6.542, 5.703, 7.451], [6.587, 9.891, 9.778], [3.39, 5.768, 3.832], [9.391, 6.101, 6.906], [1.855, 0.95, 8.995], [8.477, 0.45, 6.416], [0.079, 2.122, 6.37], [7.785, 1.651, 1.121], [0.054, 7.386, 2.339], [8.572, 4.602, 1.869], [3.163, 6.529, 9.215], [6.336, 5.778, 3.506], [8.227, 7.752, 1.231], [0.361, 4.847, 4.038], [2.062, 9.513, 2.983], [8.394, 8.065, 8.649], [10.392, 5.749, 10.114], [5.017, 0.518, 1.987], [1.253, 10.31, 5.838], [8.586, 3.282, 8.394], [4.953, 1.328, 9.929], [8.318, 3.744, 5.204], [5.948, 6.72, 10.486], [3.9, 8.241, 5.141]]}}, "run_times": ["r²SCAN response to a field in our DFT code, 4 runs (96 to 103 atoms): 24 to 32 s each on one H100."]}